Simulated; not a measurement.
{"formula": "BaLaCuTe2Se", "space_group": "Cmcm", "property": "spin–orbit splittings at the band edges", "method": {"name": "r²SCAN with spin–orbit coupling", "program": "dft", "known_error": "In our tests on 11 semiconductors with no atom heavier than tellurium, r²SCAN's split-off energies were typically 5% under the measured ones (in Carrier and Wei, arXiv:cond-mat/0403409), while its gaps are usually too narrow, and its spin splittings have had only one test against measurement (Sakano et al., arXiv:1205.3005)."}, "notes": ["The bands, and so the gap, were made self-consistent with spin–orbit coupling, with no atom moved.", "The crystal has an inversion, which with time reversal keeps every level twofold, so no band's spins are split.", "Coordinates of k are in the reciprocal axes of the conventional cell.", "The remaining notes are on the crystal's structure and ground state.", "r²SCAN+rVV10 puts Cu's and Ag's filled d levels too high, so such a compound's gap is typically 0.6 to 1.1 eV too narrow, and can close.", "With spin–orbit coupling a gap in r²SCAN+rVV10 is usually too narrow, so it needn't be nearer the real one than the gap without."], "caution": "Some of these results are doubtful; see the notes after them.", "values": {"r²SCAN_gap_without_the_coupling_eV": 1.05, "r²SCAN_gap_with_the_coupling_eV": 0.92, "valence_top_at": "Γ", "conduction_bottom_at": "zone-boundary point k = (0, 1, 0)", "valence_spin_splitting_meV": 0, "valence_spin_splitting_coefficient_α_eV_Å": 0, "conduction_spin_splitting_meV": 0, "conduction_spin_splitting_coefficient_α_eV_Å": 0}, "structure": {"cell": {"a": 4.448, "b": 14.692, "c": 11.268}, "sites": [["Ba", "4c", 0, 0.272, 0.25], ["La", "4a", 0, 0, 0], ["Cu", "4c", 0, 0.5324, 0.25], ["Te", "8f", 0, 0.3542, 0.5698], ["Se", "4c", 0, 0.9379, 0.25]], "relaxed_in": "r²SCAN+rVV10", "starting_structure": "a calculated one from the Open Quantum Materials Database"}, "ground_state": {"method": "r²SCAN+rVV10", "program": "dft", "energy_above_hull_meV_per_atom": 7, "magnetic_order": "none"}, "notes_on_the_results": {"notes": ["Without the coupling, the valence edge at Γ has three levels within 87 meV. With it, the second pair of levels there lies 71 meV lower than the first, and the third 302 meV lower. The closest fit to one threefold level has a split-off energy of 259 meV. That doesn't count as a value, since without the coupling another level lies only 215 meV beyond them, and may be among those pairs.", "Without the coupling, the conduction edge isn't a threefold level that lies clear of the other bands, so it gets no split-off energy."]}, "run_times": {"this_property": ["r²SCAN single point, 2 runs (12 atoms): 14 s (24 k-points) and 28 s (120 k-points) on 4 vCPUs (AMD EPYC).", "r²SCAN single point with band energies (12 atoms, 24 k-points, bands at 62 k-points): 13 s on 16 vCPUs (AMD EPYC).", "r²SCAN single point with band energies, 2 runs (12 atoms, 24 k-points): 17 s (bands at 7 k-points) and 23 s (bands at 23 k-points) on 4 vCPUs (AMD EPYC).", "r²SCAN+SOC single point with band energies (12 atoms, 24 k-points, with a search for the band edges over many further k-points): 27 s on 16 vCPUs (AMD EPYC).", "Together these used 16 vCPU-minutes."]}}